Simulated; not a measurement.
{"formula": "Ba5AgSi2", "space_group": "I4/mcm", "property": "electric field gradients and quadrupole couplings", "method": {"name": "r²SCAN", "program": "dft", "known_error": "In our tests on 74 crystals, none a known magnet or with a U, 83 quadrupole couplings lay typically 10% from the measured ones, but small ones can be far off, and in four salts with nearly degenerate d orbitals Fe's Mössbauer splittings were mostly 1.6 to 3 times too large."}, "notes": ["The gradients are for atoms at rest. Vzz is the tensor's principal value of largest size. A coupling is the size of eQVzz/h, for the isotope's tabulated quadrupole moment Q (Stone, IAEA, INDC(NDS)-0833, 2021). A site's number counts its element's sites in the structure's order.", "The gradients are those of the magnetic state, whose order, uneven filling of the orbitals or slight distortion can give a site a gradient or an asymmetry that the structure's symmetry forbids. Where it makes a site's atoms differ, the largest is given. An NQR line leaves out the hyperfine field of that order, which would split it."], "caution": "Some of these results are doubtful; see the notes after them.", "structure": {"cell": {"a": 8.562, "c": 17.257}, "sites": [["Ba", "4c", 0, 0, 0], ["Ba", "16l", 0.1765, 0.6765, 0.1361], ["Ag", "4a", 0, 0, 0.25], ["Si", "8h", 0.3985, 0.8985, 0]], "relaxed_in": "r²SCAN", "starting_structure": "a calculated one from the Alexandria database"}, "values": {"sites": {"Ba1": {"Vzz_1e21_V_per_m2": 15.8, "asymmetry": 0.0, "Vzz_axis": "along c", "isotope": "137Ba", "quadrupole_coupling_size_MHz": 90.4, "highest_NQR_line_MHz": 45.2}, "Ba2": {"Vzz_1e21_V_per_m2": -4.71, "asymmetry": 0.28, "Vzz_axis": "at 22° to its shortest bond (to Si)", "isotope": "137Ba", "quadrupole_coupling_size_MHz": 26.9, "highest_NQR_line_MHz": 13.6}, "Ag": {"Vzz_1e21_V_per_m2": -8.05, "asymmetry": 0.0}, "Si": {"Vzz_1e21_V_per_m2": 2.13, "asymmetry": 0.38}}}, "ground_state": {"method": "r²SCAN", "program": "dft", "energy_above_hull_meV_per_atom": 51, "magnetic_order": "ferromagnetic", "kind_of_order_is_decided_in_this_method": false}, "notes_on_the_results": {"notes": ["At Ag and Si, a coarser mesh of k-points may change the gradient by up to a quarter, or by 0.04 × 10²¹ V/m² where it is small.", "The remaining notes are on the crystal's structure and ground state.", "The magnetic order is undecided, since the lowest states are too close to rank with confidence. DFT often gives a metal weak moments that the real one lacks, so this one's may not be real."]}, "run_times": {"this_property": ["r²SCAN single point with electric field gradients, 2 runs (16 atoms, spin-polarised): 48 s (147 k-points) and 2.3 min (392 k-points) on 16 vCPUs (AMD EPYC)."]}}